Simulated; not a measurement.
{"title": "The residual resistivity of CuAl (space group C2/m) with vacancies on sites of Cu, 12.0 for each 100 of all its sites, which is 24% of its Cu sites", "composition, at.%": {"Al": 56.8, "Cu": 43.2}, "the perfect crystal": "CuAl (space group C2/m), C2/m (12)", "series": ["The residual resistivity of CuAl (space group C2/m) with vacancies on sites of Cu", "The residual resistivity of CuAl (space group C2/m) with defects, about 12 for each 100 of all the crystal's sites", "The residual resistivity of aluminides with vacancies on sites of the other element, about 12 for each 100 of all the crystal's sites"], "method": "The Kubo–Greenwood formula, summed by our own script on the levels and velocities of plane-wave PAW DFT in VASP 6.6.1, in r²SCAN, PBEsol and LDA, all on structures that PBEsol relaxed at 400 eV on 2×2×2 k-points. Each method has one self-consistent run on each cell, on 8 other inequivalent k-points, at 400 eV, with a Gaussian smearing of 0.1 eV and the PBE PAW datasets Al and Cu. The runs have no spin, and no moments were tried. A periodic cell conducts perfectly by itself, so each one's conductivity, as a mean over directions, was summed with an added scattering rate η of 0.1 to 0.5 eV (a Lorentzian's half width), and fitted to 1/(ρ + aη) + cη. The result is the cells' mean ρ, and the extrapolation is our own. The atoms are at rest, so it leaves out phonons, as well as grain boundaries, surfaces, spin–orbit coupling and localisation beyond the cell.", "structures found by": "Three supercells of different shapes each had 100 Al and 100 Cu sites. In each, 24 random Cu atoms were taken out. Each cell was shaken and relaxed on the learned potential PET-MAD, and PBEsol then relaxed its atoms and its cell. The disorder is frozen in, and wasn't annealed. We didn't calculate whether the crystal would hold so much, or would hold it in this form, so a real film may instead have other defects, clusters or a second phase.", "our tests": "We compared about 680 of our results with about 3 defects for each 100 sites, in PBEsol, with the dilute limit by another method and program, which they needn't match exactly. In hosts with ample carriers, about 530 defects with no spin gave a median of 0.99 times that limit, with four fifths between 0.78 and 1.22 times, and all between 0.3 and 2.5. Another 70 weak scatterers, whose limit is under 5 µΩ·cm, gave 0.8 to 2.3 times, and 34 that were run with spin 0.2 to 1.9. In semimetals and other hosts with few carriers, 46 gave 0.1 to 3.3 times. That leaves out the cases that we call unresolved and ten whose guests lay in another place, and no larger amount was compared. The functionals share these errors, so their spread is no bound on them.", "lab check": "This method narrowly passed its lab check on crystals. r²SCAN (or PBEsol, for three with moments) was off by a factor of 1.32 on average, where our limit for passing is 1.35, against the measured residual resistivities of 21 crystals with 2 to 26% of vacancies or solutes. It gave 0.6 to 1.3 times the measured value, but 3.5 times for one nitride whose perfect crystal is unstable. It put in the right order all ten pairs that differ only in amount, and whose measured values differ by over 20%. None had interstitials or exchanged atoms, and none was of NiAl, TiN, Ru, Mo, Rh or Ir.", "results": {"r²SCAN": {"the residual resistivity, in µΩ·cm": 26.6, "the same from each cell alone, µΩ·cm": [27.2, 29.6, 23.0], "the same from η of 0.2 to 0.6 eV, µΩ·cm": 28.9, "the same for the perfect crystal, which should give zero, µΩ·cm": 1.0, "states at the Fermi level, per eV and atom": 0.26, "the perfect crystal's states there": 0.17}, "PBEsol": {"the residual resistivity, in µΩ·cm": 24.8, "the same from each cell alone, µΩ·cm": [24.7, 28.5, 21.1], "the same from η of 0.2 to 0.6 eV, µΩ·cm": 26.8, "the same for the perfect crystal, which should give zero, µΩ·cm": 1.1, "states at the Fermi level, per eV and atom": 0.27, "the perfect crystal's states there": 0.19}, "LDA": {"the residual resistivity, in µΩ·cm": 24.7, "the same from each cell alone, µΩ·cm": [24.4, 28.6, 21.0], "the same from η of 0.2 to 0.6 eV, µΩ·cm": 26.7, "the same for the perfect crystal, which should give zero, µΩ·cm": 1.1, "states at the Fermi level, per eV and atom": 0.27, "the perfect crystal's states there": 0.19}}, "the methods' range, as % of their mean": 7, "the resistivity over the number of defects for each 100 of all the sites, µΩ·cm": {"r²SCAN": 2.2, "PBEsol": 2.1, "LDA": 2.1}, "each element's rough share of the states at the Fermi level within the atoms' spheres, in r²SCAN, %": {"Al": 34, "Cu": 66}, "the relaxed cells, in PBEsol": {"density, g/cm³": 4.85, "the perfect crystal's density, g/cm³": 5.52, "swelling over the perfect crystal with as many sites, % by volume (unsure by 0.5 points or more)": -5.4, "the largest principal strain of any cell against the perfect crystal, at equal volumes, % (unsure by up to 2 points)": 2.6, "rms move of the atoms from their sites, Å": 0.21, "shortest and typical distance from an atom of the first element to the nearest of the second, Å": {"Cu–Cu": [2.42, 2.49], "Cu–Al": [2.32, 2.43], "Al–Al": [2.61, 2.77]}}, "the first cell": {"vectors, Å": [[-1.742, 5.95, 10.831], [3.855, 11.959, -5.422], [-14.036, 2.001, -5.562]], "atoms, Å": [["Al", -8.02, 15.9, 2.55], ["Al", -10.13, 9.96, -8.61], ["Al", -3.87, 15.88, 2.76], ["Al", -9.55, 9.98, -5.63], ["Al", -4.5, 15.85, -0.05], ["Al", -3.76, 11.76, -2.6], ["Al", -7.97, 11.99, -3.07], ["Al", -0.33, 11.88, -2.42], ["Al", -7.45, 11.58, -0.34], ["Al", -0.69, 11.94, -5.39], ["Al", -7.76, 11.75, 2.35], ["Al", -11.93, 11.97, 2.26], ["Al", -3.87, 12.15, 3.2], ["Al", -9.49, 5.99, -5.62], ["Al", -4.49, 11.57, 0.06], ["Al", -1.83, 14.07, 2.51], ["Al", -5.87, 13.96, 2.4], ["Al", -11.97, 16.14, -2.32], ["Al", -3.52, 7.71, -5.34], ["Al", 1.49, 13.8, 0.32], ["Al", -4.13, 7.64, -2.59], ["Al", -7.94, 7.94, -3.02], ["Al", 0.12, 8.09, -1.77], ["Al", -7.26, 8.22, -0.31], ["Al", -2.46, 13.62, 5.56], ["Al", -7.66, 8.13, 2.38], ["Al", -11.85, 7.99, 2.33], ["Al", -4.0, 7.77, 2.89], ["Al", -11.22, 7.93, 5.22], ["Al", -4.43, 8.66, 0.06], ["Al", 1.89, 9.9, -2.62], ["Al", -2.1, 9.66, -2.95], ["Al", -8.18, 11.95, -8.02], ["Al", -1.62, 10.06, -0.17], ["Al", -10.48, 17.63, 0.04], ["Al", -2.29, 9.95, 2.63], ["Al", -5.55, 10.01, 2.31], ["Al", -12.04, 11.66, -2.65], ["Al", -5.27, 10.11, 5.4], ["Al", 1.46, 9.76, 0.15], ["Al", -3.94, 4.44, -2.83], ["Al", -8.04, 3.98, -2.95], ["Al", -1.8, 9.88, 8.26], ["Al", -7.3, 4.07, -0.13], ["Al", -2.38, 10.21, 5.54], ["Al", -10.45, 14.0, -2.85], ["Al", 0.46, 11.97, 2.43], ["Al", -6.03, 13.84, -2.52], ["Al", 0.52, 11.91, 5.51], ["Al", -6.49, 14.14, -5.36], ["Al", 1.64, 6.02, -2.66], ["Al", -1.75, 6.15, -3.1], ["Al", -9.93, 13.87, 2.8], ["Al", -1.2, 6.11, -0.07], ["Al", -10.59, 14.24, 0.08], ["Al", -4.33, 15.96, -2.91], ["Al", -7.77, 15.91, -3.19], ["Al", -3.94, 4.02, 2.91], ["Al", -7.36, 15.85, -0.15], ["Al", -4.48, 4.05, -0.18], ["Al", -1.92, 5.97, 2.65], ["Al", -5.89, 5.8, 2.06], ["Al", -12.03, 8.07, -2.65], ["Al", -5.37, 5.96, 5.38], ["Al", -12.48, 8.33, -5.46], ["Al", -5.81, 6.0, 8.08], ["Al", -5.84, 17.9, 2.42], ["Al", -1.86, 6.03, 8.36], ["Al", -3.49, 11.89, -5.51], ["Al", -2.53, 5.99, 5.42], ["Al", -9.82, 9.95, -2.83], ["Al", 0.1, 7.93, 2.15], ["Al", -6.06, 9.99, -2.24], ["Al", -13.4, 10.07, -0.2], ["Al", -6.64, 9.98, -5.41], ["Al", -13.86, 10.01, 2.51], ["Al", -4.0, 8.02, 7.94], ["Al", -9.8, 9.97, 2.7], ["Al", -1.44, 1.99, -0.1], ["Al", -10.53, 10.0, -0.14], ["Al", 1.82, 13.91, -2.66], ["Al", -2.03, 14.02, -3.09], ["Al", -12.05, 3.98, -2.62], ["Al", -1.47, 13.82, -0.29], ["Al", -12.63, 3.98, -5.53], ["Al", -10.05, 5.87, -2.75], ["Al", 0.05, 3.94, 2.49], ["Al", -6.1, 5.9, -2.57], ["Al", -13.37, 5.91, -0.15], ["Al", -8.34, 11.92, 5.36], ["Al", -9.97, 17.85, -2.89], ["Al", 0.07, 15.98, 2.49], ["Al", -9.86, 6.15, 2.85], ["Al", 0.76, 15.78, 5.44], ["Al", -10.39, 5.8, 0.01], ["Al", -10.02, 2.09, -2.7], ["Al", -10.13, 13.96, -8.47], ["Al", -5.87, 2.08, -2.67], ["Al", -9.54, 14.05, -5.4], ["Al", -8.33, 7.94, 5.34], ["Cu", -4.3, 9.91, -6.77], ["Cu", -8.04, 12.03, -5.53], ["Cu", -5.8, 11.94, -4.16], ["Cu", -9.81, 11.99, -1.44], ["Cu", 1.63, 11.91, -4.14], ["Cu", -11.95, 12.09, -0.19], ["Cu", -9.77, 11.98, 1.08], ["Cu", -6.08, 11.94, 4.01], ["Cu", -11.88, 6.04, -6.81], ["Cu", -2.13, 11.98, 1.27], ["Cu", -5.97, 13.71, -0.07], ["Cu", -3.79, 13.8, 1.17], ["Cu", -0.13, 13.92, 4.22], ["Cu", -7.66, 13.9, 4.04], ["Cu", -8.07, 7.97, -5.54], ["Cu", -5.86, 7.95, -4.2], ["Cu", -2.25, 7.94, -1.23], ["Cu", -9.78, 7.95, -1.38], ["Cu", -0.2, 13.9, 6.77], ["Cu", -11.94, 7.95, -0.15], ["Cu", -9.73, 8.01, 1.1], ["Cu", -6.02, 8.01, 4.14], ["Cu", -13.61, 7.91, 4.03], ["Cu", -2.18, 8.01, 1.21], ["Cu", -2.13, 9.79, -5.49], ["Cu", 0.02, 9.9, -4.14], ["Cu", -10.24, 12.01, -6.76], ["Cu", -8.11, 17.92, 1.15], ["Cu", -0.13, 9.98, 4.04], ["Cu", -7.57, 9.95, 4.04], ["Cu", -10.23, 11.96, -4.26], ["Cu", -9.8, 9.93, 5.28], ["Cu", -7.61, 9.93, 6.6], ["Cu", -2.15, 4.1, -1.33], ["Cu", 0.02, 11.85, 0.01], ["Cu", -8.22, 13.89, -1.43], ["Cu", -1.58, 11.94, 3.94], ["Cu", -4.24, 13.9, -4.23], ["Cu", -10.32, 8.02, -6.87], ["Cu", -8.15, 13.87, 1.1], ["Cu", -11.91, 3.98, -0.19], ["Cu", -2.24, 15.92, -1.43], ["Cu", -9.65, 15.89, -1.48], ["Cu", -2.2, 4.02, 1.15], ["Cu", -3.73, 6.1, 1.0], ["Cu", -0.07, 5.97, 4.13], ["Cu", -7.58, 5.98, 3.99], ["Cu", -10.21, 7.97, -4.27], ["Cu", -5.94, 17.88, -0.09], ["Cu", -7.63, 5.92, 6.59], ["Cu", -0.1, 17.89, 4.16], ["Cu", -5.89, 11.98, -6.74], ["Cu", -14.12, 7.96, 1.09], ["Cu", -1.67, 8.0, 4.11], ["Cu", -4.3, 9.86, -4.14], ["Cu", -3.88, 8.07, 5.4], ["Cu", -1.76, 7.99, 6.67], ["Cu", -11.97, 9.95, 3.96], ["Cu", -5.9, 2.01, -0.17], ["Cu", -3.77, 2.01, 1.17], ["Cu", -10.3, 15.91, -6.8], ["Cu", -3.81, 13.87, -1.37], ["Cu", -10.25, 3.98, -4.31], ["Cu", 0.03, 4.03, -0.01], ["Cu", -11.86, 6.02, -4.29], ["Cu", -8.14, 6.02, -1.34], ["Cu", -1.71, 3.94, 4.23], ["Cu", -0.08, 15.86, 0.02], ["Cu", -1.71, 3.98, 6.72], ["Cu", -8.12, 17.87, -1.42], ["Cu", -1.71, 15.91, 4.16], ["Cu", -8.12, 6.07, 1.1], ["Cu", -11.91, 19.8, -0.14], ["Cu", -11.85, 1.95, -4.25], ["Cu", -4.21, 13.96, -6.78], ["Cu", 2.15, 11.91, -1.17]]}, "run_times": ["relaxations with the learned potential PET-MAD, and not DFT, 4 runs (176 to 200 atoms): 27 to 1,767 s each on 4 vCPUs (AMD EPYC, Intel Xeon).", "PBEsol relaxation, in VASP, 5 runs (176 to 200 atoms): 416 to 3,338 s each on 32 vCPUs (AMD EPYC, Intel Xeon).", "r²SCAN single point with optical matrix elements, in VASP, 6 runs (176 to 200 atoms): 1,557 to 3,136 s each on 32 vCPUs (AMD EPYC, Intel Xeon).", "PBEsol single point with optical matrix elements, in VASP, 6 runs (176 to 200 atoms): 1,086 to 2,183 s each on 32 vCPUs (AMD EPYC, Intel Xeon).", "LDA single point with optical matrix elements, in VASP, 6 runs (176 to 200 atoms): 823 to 2,407 s each on 32 vCPUs (AMD EPYC)."]}